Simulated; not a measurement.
{"material": "amorphous Hf₅₄Zr₄₆ oxynitride with 33% N", "nominal_atomic_percent": {"Hf": 19.88, "N": 20.85, "O": 42.34, "Zr": 16.93}, "how_its_cells_were_made": "The learned potential PET-MAD-S 1.6 cooled 6 melts of about 97 atoms (starting temperature 4300 to 4500 K) at 95 to 300 K/ps, with its pressure corrected to DFT's, to 45% of their starting temperature, and then to 300 K in a few ps. VASP, in r²SCAN+rVV10 without spin, then relaxed each glass's atoms and volume at 0 K. Springs kept the hot anions from pairing. So fast a quench leaves more disorder than a real glass has, and the composition may really crystallise or unmix.", "cells": 6, "density": {"method": "The volume that VASP's r²SCAN+rVV10 gave after the learned potential's quench.", "known_error": "It was 4% from the measured density (root mean square) in 45 oxide glasses and dense films.", "g_per_cm3": 7.81}, "thermal_conductivity": {"method": "Calculated by the harmonic theory of Allen and Feldman, in r²SCAN+rVV10 without spin, by our plane-wave PAW DFT code. That relaxed each cell's atoms again at its volume, to 0.003 eV/Å, and found its force constants by perturbation theory, at 500 eV and Γ. They were interpolated to 4×4×4 wavevectors, with the long-ranged forces of the Born charges. A mode's diffusivity sums its couplings to the others by the heat flux, and we gave that sum's delta function a Gaussian's standard deviation of 1.1 to 1.2 meV, which is four spacings of the lower half of the modes. The modes have Bose–Einstein statistics, and the structure is frozen at every temperature. Anharmonicity, the long free paths of sound waves, any electrons' heat and a film's interfaces are left out.", "known_error": "It usually reads low, and it failed its check on films. For about 55 bulk oxide glasses at room temperature, it gave a median 0.8 of the measured value, and 0.65 to 1.1 for eight in ten. About a quarter of those were measured as diffusivities, which we multiplied by our own heat capacities. For 19 oxide and nitride films the median was 0.8 too, but that range was 0.5 to 1.6, and it predicted the changes between one laboratory's films no better than assuming none. In–Zn and In–Ga–Zn oxides read 0.45 to 0.75, and no oxide of Hf or Zr could be checked. Other temperatures are nearly unchecked, and the cold values can be much lower still, as Si₃N₄'s was at 100 K.", "numerical_tests": "In tests on three to fourteen oxide cells each, other k-points, a higher cutoff or HSE06 moved the value at 300 K by under 2%. Twice the atoms moved Al₂O₃'s by 2%, and SiO₂'s by −1 ± 8%. VASP's force constants, with our own sum, agreed within 3% in two cells.", "cautions": ["Some of these results are doubtful; see the notes after them."], "at_300_k_w_per_m_k": 0.849, "its_standard_error_over_the_cells": 0.01, "by_cell_at_300_k_w_per_m_k": {"1": 0.783, "2": 0.887, "3": 0.854, "4": 0.861, "5": 0.849, "6": 0.857}, "thermal_diffusivity_at_300_k_mm2_per_s": 0.348, "by_temperature_w_per_m_k": {"100 K": 0.418, "150 K": 0.579, "200 K": 0.699, "250 K": 0.786, "300 K": 0.849, "400 K": 0.926, "500 K": 0.97, "600 K": 0.995}, "notes_on_the_results": {"cautions": ["In cells 5 and 6, some interpolated modes away from Γ are imaginary, and are left out."]}}, "minimum_thermal_conductivity": {"method": "Cahill and Pohl's formula, for comparison, with the speeds of sound from Voigt's averages of VASP's r²SCAN+rVV10 elastic constants. For those a learned potential proposed how the ions follow a strain.", "known_error": "For about 75 oxides and nitrides, the value at 300 K was a median 1.0 times the measured one, and 0.7 to 1.6 for eight in ten. Such cells' Young's moduli average about a fifth under the measured ones, so the speeds are probably a tenth low.", "longitudinal_and_transverse_speeds_km_per_s": [5.32, 2.75], "at_300_k_w_per_m_k": 0.97, "at_high_temperature_w_per_m_k": 1.1}, "thermodynamics": {"method": "Our harmonic sums over the same r²SCAN+rVV10 modes of our DFT code, at constant volume.", "known_error": "They weren't checked against measurements. They leave out anharmonicity, expansion, the glass transition and the configurational entropy.", "heat_capacity_j_per_g_k": {"100 K": 0.13, "150 K": 0.195, "200 K": 0.246, "250 K": 0.284, "300 K": 0.312, "400 K": 0.347, "500 K": 0.367, "600 K": 0.38}, "vibrational_entropy_at_300_k_j_per_k_and_mole_of_atoms": 20.0, "zero_point_energy_mev_per_atom": 67.7}, "vibrations": {"method": "Our sums over the same harmonic r²SCAN+rVV10 modes and Allen–Feldman diffusivities of our DFT code, with the cells pooled. A participation ratio is 1 where all atoms share a mode's energy equally.", "known_error": "They weren't checked against measurements. In four cells of various glasses, VASP's wavenumbers agreed within about 5 cm⁻¹ (root mean square). So small a cell describes the lowest band poorly, and overstates a localised mode's participation ratio.", "columns": ["per cent of the modes", "their mean diffusivity in mm²/s", "per cent of the conductivity at 300 K", "their mean participation ratio at Γ", "per cent of the infrared intensity at Γ, by the Born charges of every cell"], "by_wavenumber_per_cm": {"0 to 50": [1.5, 1.016, 5.9, 0.18, 0.1], "50 to 100": [7.6, 0.484, 13.8, 0.23, 0.8], "100 to 150": [10.3, 0.393, 14.9, 0.27, 1.6], "150 to 200": [9.0, 0.375, 12.1, 0.33, 2.6], "200 to 250": [8.6, 0.315, 9.3, 0.35, 5.9], "250 to 300": [7.6, 0.288, 7.2, 0.34, 10.4], "300 to 350": [6.6, 0.273, 5.6, 0.34, 13.8], "350 to 400": [6.6, 0.306, 5.9, 0.32, 15.5], "400 to 450": [6.8, 0.325, 6.0, 0.32, 15.6], "450 to 500": [7.3, 0.311, 5.7, 0.31, 10.7], "500 to 550": [6.8, 0.287, 4.5, 0.31, 8.4], "550 to 600": [5.6, 0.273, 3.2, 0.28, 5.8], "600 to 650": [3.6, 0.247, 1.7, 0.26, 2.8], "650 to 700": [3.6, 0.303, 1.8, 0.28, 1.8], "700 to 750": [3.8, 0.272, 1.5, 0.23, 1.6], "750 to 800": [2.8, 0.167, 0.6, 0.14, 1.4], "800 to 850": [1.3, 0.127, 0.2, 0.07, 0.9], "850 to 900": [0.5, 0.041, 0.0, 0.03, 0.2], "900 to 950": [0.1, 0.028, 0.0, 0.02, 0.1]}}, "dielectric_response": {"method": "Perturbation theory in r²SCAN+rVV10 by our DFT code, on a shifted 2×2×2 mesh, with the ions' part from the harmonic modes at Γ. One soft mode can dominate that part in a cell, so these are medians over every cell.", "known_error": "These weren't themselves checked against measurements. In 356 oxide cells both constants were a median 2% above those of a method in VASP, whose static constant erred by about 25% against measured oxides. That one was 1.6 to 1.8 times too high for five of nine films with much La or Zr, and only 0.4 to 0.6 of the four highest measured constants, those of Nb₂O₅, SrTa₂O₆, LaLuO₃ and a bismuth borate.", "electronic_dielectric_constant": 5.63, "static_dielectric_constant": 26.9, "mean_born_charges_e": {"Hf": 4.99, "N": -3.37, "O": -2.72, "Zr": 5.11}}, "notes_on_the_results": {"remarks": ["2 of the 6 melts showed Bragg peaks at first, and ended amorphous only when cooled again, faster."]}, "run_times": ["r²SCAN+rVV10 relaxation, perturbation theory with a field and Allen–Feldman sums in our DFT code, 6 runs (95 to 103 atoms): 739 to 834 s each on 16 vCPUs (AMD EPYC, Intel Xeon)."]}